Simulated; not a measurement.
{"formula": "NbMoMn4", "space_group": "F-43m", "property": "magnetocrystalline anisotropy and orbital moments", "method": {"name": "r²SCAN with spin–orbit coupling, in the projected form, by second variation, summed by tetrahedra, without the spins' canting", "program": "dft", "known_error": "On 20 ferromagnetic metals in our tests, given their measured structures and orders, it had the measured easy direction for 16 and the anisotropy constant within a factor of two for 10, but another order can reverse its sign. r²SCAN has no unique form for spins that can tilt. On 60 random magnets with small cells, in the DFT code but with smearing, older PAW data and coarser k-meshes, the spin–orbit part in its multicollinear form, which we trust less, differed from the projected form's by a median of 21%, and had the other sign for 6."}, "notes": ["The anisotropy is for 0 K, and includes the dipolar energy. We haven't tested the orbital moments against measurements.", "The remaining notes are on the crystal's structure and ground state.", "r²SCAN can give a metal moments that are too large, or that the real one lacks, and can choose the wrong order."], "caution": "The crystal's structure or ground state is in some doubt; see the notes after the results.", "values": {"anisotropy_constant_MJ_per_m3": 1.77, "anisotropy_energy_meV_per_magnetic_atom": 0.24, "easy_axis": "b", "hard_axis": "a", "direction_is_clear_of_the_k_point_error": true, "orbital_moments_μB": {"spins along b": {"Mn": 0.008}, "spins along c": {"Mn": 0.005}}}, "structure": {"cell": {"a": 6.993}, "sites": [["Nb", "4a", 0, 0, 0], ["Mo", "4c", 0.25, 0.25, 0.25], ["Mn", "16e", 0.6249, 0.6249, 0.6249]], "relaxed_in": "r²SCAN", "starting_structure": "a calculated one from the Alexandria database"}, "ground_state": {"method": "r²SCAN", "program": "dft", "energy_above_hull_meV_per_atom": 101, "magnetic_order": "antiferromagnetic"}, "notes_on_the_results": {"notes": ["In the calculated order, spins are opposed in 2/3 of the Mn–Mn pairs at 2.47 Å. The real crystal's pattern can be another.", "Spin–orbit coupling is added to the collinear state by second variation. In r²SCAN the spin moments within atomic spheres are Mn ±3.01 μB.", "The easiest direction is b. Spins along c cost 0.236 meV per magnetic atom more, and along a, the hardest, 0.683. The barrier between the first two is K = 1.77 MJ/m³, to within about 0.06 from the k-points and how they are summed. The order has less symmetry than the crystal, and this is for the domain whose spins are reversed by the shortest step along [011] and kept by that along [110].", "In meV per magnetic atom, the energy along c less that along b is made of +0.277 from spin–orbit coupling in second variation with smearing, −0.003 from removing the smearing and −0.039 from the dipolar fields between the atoms (without a sample's shape). Half the change in each element's spin–orbit energy is Nb +0.044, Mo +0.188, Mn +0.055. That splits what two elements cause together equally between them, and would add up to the first part if second order were exact.", "Orbital moments are means over a site's atoms, projected on orthogonalised (Löwdin) atomic orbitals, in second variation, and positive where parallel to the atom's spin.", "The dipolar part is summed over the spin density of the run without spin–orbit coupling. It leaves out each atom's field on itself, taking an atom to be all the points that lie nearest to it. With touching spheres as the atoms, it would be −0.038 meV per magnetic atom, in place of −0.039.", "In its projected form, r²SCAN sees the spin density only along the direction that is being tested, so a tilt of the spins away from that direction has no exchange field. Symmetry lets the spins cant when they lie along some of these directions. The projected form leaves out the energy of that canting, which can exceed the whole anisotropy, and reverse its sign.", "The finest k-mesh has 1,728 points. The directions' energies are summed on it by tetrahedra, which have no smearing but converge more slowly with the k-mesh. The density, the spin and orbital moments and the elements' shares have a Gaussian smearing of 0.1 eV. The PAW data and the cutoff, of 528 eV, are the defaults of the DFT code.", "The remaining notes are on the crystal's structure and ground state.", "In its magnetic order, a distortion strains the crystal by up to 0.4% and shifts atoms by up to 0.06 Å, which is averaged out in the structure that is given."]}, "run_times": {"this_property": ["r²SCAN single point (12 atoms, 216 k-points, spin-polarised): 88 s on 4 vCPUs (Intel Xeon).", "NumPy and SciPy, dipolar sum over the spin density: 10 s on 4 vCPUs (Intel Xeon).", "r²SCAN single point with force-theorem magnetic anisotropy, continued from the converged state (12 atoms, 216 k-points, 1,728-point k-mesh for the non-self-consistent bands, spin-polarised): 17 min on 4 vCPUs (Intel Xeon).", "Together these used 74 vCPU-minutes."]}}